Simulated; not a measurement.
{"formula": "Tl3ScSb2Te6", "space_group": "C2/m", "property": "Bader charges", "method": {"name": "r²SCAN+rVV10, with Bader's analysis of the density", "program": "our DFT code", "known_error": "In our tests on over 100 crystals, our DFT code's and VASP's mean charges of an element differed by 0.01 e in the median, and by about 0.3 e at most, in perchlorates, where our DFT code's match a calculation with all the electrons."}, "notes": ["A Bader charge is not an oxidation state: in a salt it's usually smaller, and in an alloy it also counts how the atoms share the space.", "Our own script averages the atoms' charges, and gives any maximum of the density on a bond between two like atoms of a non-metal or metalloid to those atoms.", "The values leave out spin–orbit coupling.", "The remaining notes are on the crystal's structure and ground state.", "Without spin–orbit coupling, a narrow gap in r²SCAN+rVV10 of a compound of Sb, Te, Hg or Tl can be too wide as well as too narrow.", "With spin–orbit coupling a gap in r²SCAN+rVV10 is usually too narrow, so it needn't be nearer the real one than the gap without."], "values": {"mean_charges_e": {"Tl": 0.45, "Sc": 1.68, "Sb": 0.68, "Te": -0.73}, "mean_basin_volumes_Å3": {"Tl": 31.6, "Sc": 12.3, "Sb": 25.1, "Te": 39.2}}, "structure": {"cell": {"a": 7.576, "b": 13.128, "c": 8.287, "beta": 107.74}, "sites": [["Tl", "2a", 0, 0, 0], ["Tl", "4g", 0, 0.3311, 0], ["Sc", "2d", 0, 0.5, 0.5], ["Sb", "4h", 0, 0.166, 0.5], ["Te", "4i", 0.2484, 0, 0.7121], ["Te", "8j", 0.2319, 0.3388, 0.712]], "relaxed_in": "r²SCAN+rVV10", "starting_structure": "a calculated one from the Alexandria database"}, "ground_state": {"method": "r²SCAN+rVV10", "program": "our DFT code", "energy_above_hull_meV_per_atom": 0, "magnetic_order": "none"}, "run_times": {"this_property": ["Our DFT code, r²SCAN+rVV10 single point with Bader charges (12 atoms, 100 k-points): 8 s on 16 vCPUs (AMD EPYC)."]}}